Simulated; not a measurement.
{"material": "amorphous Si₆₆Al₃₄ oxynitride with 60% N", "nominal_atomic_percent": {"Al": 14.12, "N": 35.08, "O": 23.39, "Si": 27.41}, "how_its_cells_were_made": "The learned potential PET-MAD-S 1.6 cooled 6 melts of about 100 atoms (starting temperature 3700 to 4200 K) at 82 to 93 K/ps, with its pressure corrected to DFT's, to 45% of their starting temperature, and then to 300 K in a few ps. VASP, in r²SCAN+rVV10 without spin, then relaxed each glass's atoms and volume at 0 K. Springs kept the hot anions from pairing. So fast a quench leaves more disorder than a real glass has, and the composition may really crystallise or unmix.", "cells": 6, "density": {"method": "The volume that VASP's r²SCAN+rVV10 gave after the learned potential's quench.", "known_error": "It was 4% from the measured density (root mean square) in 45 oxide glasses and dense films.", "g_per_cm3": 2.99}, "thermal_conductivity": {"method": "Calculated by the harmonic theory of Allen and Feldman, in r²SCAN+rVV10 without spin, by our plane-wave PAW DFT code. That relaxed each cell's atoms again at its volume, to 0.003 eV/Å, and found its force constants by perturbation theory, at 500 eV and Γ. They were interpolated to 4×4×4 wavevectors, with the long-ranged forces of the Born charges. A mode's diffusivity sums its couplings to the others by the heat flux, and we gave that sum's delta function a Gaussian's standard deviation of 1.6 to 1.8 meV, which is four spacings of the lower half of the modes. The modes have Bose–Einstein statistics, and the structure is frozen at every temperature. Anharmonicity, the long free paths of sound waves, any electrons' heat and a film's interfaces are left out.", "known_error": "It usually reads low, and it failed its check on films. For about 55 bulk oxide glasses at room temperature, it gave a median 0.8 of the measured value, and 0.65 to 1.1 for eight in ten. About a quarter of those were measured as diffusivities, which we multiplied by our own heat capacities. For 19 oxide and nitride films the median was 0.8 too, but that range was 0.5 to 1.6, and it predicted the changes between one laboratory's films no better than assuming none. In–Zn and In–Ga–Zn oxides read 0.45 to 0.75, and no oxide of Hf or Zr could be checked. Other temperatures are nearly unchecked, and the cold values can be much lower still, as Si₃N₄'s was at 100 K.", "numerical_tests": "In tests on three to fourteen oxide cells each, other k-points, a higher cutoff or HSE06 moved the value at 300 K by under 2%. Twice the atoms moved Al₂O₃'s by 2%, and SiO₂'s by −1 ± 8%. VASP's force constants, with our own sum, agreed within 3% in two cells.", "cautions": ["Some of these results are doubtful; see the notes after them."], "at_300_k_w_per_m_k": 1.31, "its_standard_error_over_the_cells": 0.02, "by_cell_at_300_k_w_per_m_k": {"1": 1.33, "2": 1.33, "3": 1.26, "4": 1.31, "5": 1.36, "6": 1.28}, "thermal_diffusivity_at_300_k_mm2_per_s": 0.609, "by_temperature_w_per_m_k": {"100 K": 0.493, "150 K": 0.789, "200 K": 1.02, "250 K": 1.19, "300 K": 1.31, "400 K": 1.48, "500 K": 1.59, "600 K": 1.65}, "notes_on_the_results": {"cautions": ["In cells 1, 2, 3, 4 and 5, halving or doubling the Gaussian changes the value at 100 K by 11 to 16%."]}}, "minimum_thermal_conductivity": {"method": "Cahill and Pohl's formula, for comparison, with the speeds of sound from Voigt's averages of VASP's r²SCAN+rVV10 elastic constants. For those a learned potential proposed how the ions follow a strain.", "known_error": "For about 75 oxides and nitrides, the value at 300 K was a median 1.0 times the measured one, and 0.7 to 1.6 for eight in ten. Such cells' Young's moduli average about a fifth under the measured ones, so the speeds are probably a tenth low.", "longitudinal_and_transverse_speeds_km_per_s": [8.99, 5.13], "at_300_k_w_per_m_k": 1.5, "at_high_temperature_w_per_m_k": 2.1}, "thermodynamics": {"method": "Our harmonic sums over the same r²SCAN+rVV10 modes of our DFT code, at constant volume.", "known_error": "They weren't checked against measurements. They leave out anharmonicity, expansion, the glass transition and the configurational entropy.", "heat_capacity_j_per_g_k": {"100 K": 0.191, "150 K": 0.349, "200 K": 0.493, "250 K": 0.618, "300 K": 0.722, "400 K": 0.875, "500 K": 0.975, "600 K": 1.04}, "vibrational_entropy_at_300_k_j_per_k_and_mole_of_atoms": 11.4, "zero_point_energy_mev_per_atom": 104.0}, "vibrations": {"method": "Our sums over the same harmonic r²SCAN+rVV10 modes and Allen–Feldman diffusivities of our DFT code, with the cells pooled. A participation ratio is 1 where all atoms share a mode's energy equally.", "known_error": "They weren't checked against measurements. In four cells of various glasses, VASP's wavenumbers agreed within about 5 cm⁻¹ (root mean square). So small a cell describes the lowest band poorly, and overstates a localised mode's participation ratio.", "columns": ["per cent of the modes", "their mean diffusivity in mm²/s", "per cent of the conductivity at 300 K", "their mean participation ratio at Γ", "per cent of the infrared intensity at Γ, by the Born charges of every cell"], "by_wavenumber_per_cm": {"0 to 100": [1.5, 1.861, 7.7, 0.22, 0.1], "100 to 200": [8.6, 0.888, 20.5, 0.44, 1.0], "200 to 300": [13.0, 0.727, 23.7, 0.47, 2.4], "300 to 400": [13.7, 0.638, 19.5, 0.48, 4.6], "400 to 500": [11.6, 0.532, 12.0, 0.47, 6.9], "500 to 600": [9.3, 0.462, 7.0, 0.42, 7.6], "600 to 700": [9.3, 0.349, 4.4, 0.37, 10.6], "700 to 800": [8.2, 0.23, 2.0, 0.27, 15.4], "800 to 900": [8.2, 0.218, 1.5, 0.21, 18.9], "900 to 1000": [6.8, 0.216, 0.9, 0.18, 16.9], "1000 to 1100": [5.9, 0.241, 0.7, 0.14, 9.7], "1100 to 1200": [3.4, 0.203, 0.2, 0.09, 5.3], "1200 to 1300": [0.4, 0.096, 0.0, 0.03, 0.6]}}, "dielectric_response": {"method": "Perturbation theory in r²SCAN+rVV10 by our DFT code, on a shifted 2×2×2 mesh, with the ions' part from the harmonic modes at Γ. One soft mode can dominate that part in a cell, so these are medians over every cell.", "known_error": "These weren't themselves checked against measurements. In 356 oxide cells both constants were a median 2% above those of a method in VASP, whose static constant erred by about 25% against measured oxides. That one was 1.6 to 1.8 times too high for five of nine films with much La or Zr, and only 0.4 to 0.6 of the four highest measured constants, those of Nb₂O₅, SrTa₂O₆, LaLuO₃ and a bismuth borate.", "electronic_dielectric_constant": 3.48, "static_dielectric_constant": 8.44, "mean_born_charges_e": {"Al": 2.79, "N": -2.32, "O": -1.98, "Si": 3.2}}, "run_times": ["r²SCAN+rVV10 relaxation, perturbation theory with a field and Allen–Feldman sums in our DFT code, 6 runs (96 to 101 atoms): 236 to 391 s each on 16 vCPUs (AMD EPYC)."]}